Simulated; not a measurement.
{"film": "TiSi", "face": "TiSi(210)", "precursor": "TiCl4", "co_reactants": ["Si2Cl6", "H2"], "about": "A calculated cycle of thermal atomic layer deposition (ALD), in growth on one face of the film itself, so it says nothing of nucleation on another material. Its values are calculated, and use a measurement only where they say so. The precursor and the process may never have been tried, and volatility wasn't calculated. * marks an adsorbed species, (g) a gas and (s) a solid. Formulas show which atoms are joined, and no multiple bonds.", "caveat": "In rev-vdW-DF2's tests of this slab with Cl, CO and an adatom, a finer k-mesh than the energies' moved an energy of adsorption by up to 0.005 eV (0.3%), a wider cell (where the site was the same) by 0.006 eV (0.4%), and more held layers by 0.03 eV (1.6%), where the percentages are of those energies' mean size.", "series": ["Thermal ALD on TiSi(210) with Si2Cl6 and then H2, in which the metal's precursor changes", "Thermal ALD on TiSi(210) from TiCl4, in which the co-reactant changes", "Thermal ALD from TiCl4 and Si2Cl6 and then H2, in which the film or its face changes"], "conditions": "TiCl4 at 10 Pa for 2 s, then Si2Cl6 at 100 Pa for 10 s, then H2 at 100 Pa for 10 s, each followed by 5 s in vacuum.", "method": {"slab": "The slab was cut from the crystal at rev-vdW-DF2's lattice (a = 6.520, b = 3.632, c = 4.994 Å), and is 8.2 Å thick, with its lowest 56% of atoms held and Si outermost. In rev-vdW-DF2 it had the lowest surface energy of 38 endings of 9 low-index faces that aren't polar, each in its smallest cell, at chemical potentials midway between those of the film's equilibria with its two neighbouring solids.", "dft": "Plane-wave PAW DFT in our DFT code. Each adsorbed fragment and each step was calculated alone on a slab about 11 to 14 Å wide. Learned potentials proposed poses and paths, and rev-vdW-DF2 gave the structures and the adsorbates' harmonic vibrations. r²SCAN+rVV10, optB88-vdW and RPBE are single points on those. optB88-vdW is close kin to rev-vdW-DF2, so their agreement shows little. RPBE has no dispersion, and can leave a molecule unbound on those structures, which acts as a false barrier to its landing, so its kinetics means little for bulky precursors.", "network": "The steps were listed by rule: the loss of each ligand, the scissions of small fragments, chosen transfers of H and of ligands, and the ways to volatile products. A step outside that list may be faster. A metal complex or silane that any of our cycles doses is taken only in the pose in which it lands, even where a step makes it on the face. Some have a form that is lower by 0.2 to about 2 eV, so such a step can be far too slow.", "rates": "Harmonic transition-state theory, on the adsorbates' own modes less a saddle's lowest, with those under 50 cm⁻¹ raised to that, and ideal gases with their full entropy. There's no tunnelling, and equivalent paths count once. Diffusion and a molecule's landing in its adsorbed state are assumed to have no barrier. An atom joins or leaves a solid, with no barrier, as a bare adatom. On a flat face a lone one usually lies well above the solid, so the last ligand may leave more easily at a real step or island. A metal atom can also do so with one of the face's O, as at a kink, and in a further run with one halogen. Either can give etching, which may or may not be real. Where DFT's layers of a compound film's own elements, or of Al or Zn, gather into islands, atoms also pass straight between those and the solids, which can speed etching as well as growth, though a step's values are a lone adatom's. Other atoms first have to leave theirs.", "simulation": "Our own mean-field rate equations, with 15 sites a nm² and nothing fitted to measurements, ran from the clean face for up to 100 cycles. Residues can go on building up for thousands, so even a growth that isn't marked as still changing may later fall, or stop. By-products never return, one with a metal, Si or B but no C or H leaves no faster than its vapour pressure in that functional allows (where it isn't also a reactant, and the calculated solids and 100 Pa of O2 can make it up; RPBE's is often many powers of ten above the others', and can give false etching), and the face keeps its structure. In a cycle, residues stay on top and block the face, and a solid that their chemical potentials favour is only noted. The precursor was also run by itself, on the steps that all its cycles on this face share, and once more with its metal's carbides, nitrides, oxides and phosphides free to grow and one atomic layer of the film within reach. Any carbon of its own can also become graphite, with no barrier, in a third such run, and in no other. In those three its own O, and its N except on a nitride, are crowded as its other fragments are. No other solid has a surface of its own, so the model can miss the growth of an oxide that ends a real window. The cycles ended sooner only where they repeated exactly, or were very slow to integrate. Any others are marked as still changing if their deposit varied by over 5% plus 0.005 atoms a nm² in the last 30, unless they swing. A swing's mean can depend on the time steps. The metal and each calculated compound of the film's two elements can grow, with no barrier to nucleation or to mixing, though a bare metal atom reaches a compound only through its pure solid, and one atomic layer of the earlier film can react in each cycle, or in the whole of a reactant's run by itself. Many windows rest on that depth. Si or B that nothing takes up stays adsorbed, so its dose limits itself by assumption. Bare foreign adatoms that are under 1e-20 a site name no solid, unless the face also holds islands of them, or bare carbon chains.", "crowding": "A fragment's binding weakens as in DFT's layers of it, or of one with the same two or more atoms other than H, and steeply beyond the densest, which a small cell can make too sharp for a large ligand. Any other, and NH3, is raised by the layer's spreading pressure times its van der Waals footprint, and if it's volatile by at most its binding. Any attraction in DFT's layers is left out, unless single atoms gather into islands. A gas with a calculated vapour pressure counts as volatile above 1e-4 Pa, a sharp switch that can itself start or stop the growth. Only this cycle's own layers lend their curves, so another cycle on this face may crowd the same fragment differently. A molecule that may lie on top of the layer takes almost no room, so one that evaporates slowly can pile up past a layer. A metal complex's saddle is raised as its reactants are, and any other by the mean of its two sides. There are no hydrogen bonds between unlike species, so NH3 and H2O are hindered too much. In 5678 of our rev-vdW-DF2 calculations of a fragment or a saddle in a layer of another, made after this rule was chosen, the mean rise was 0.52 eV, and 0.80 eV by this rule, whose mean error was 0.50 eV (77% of the rises' mean size). 40% of those layers were of O, CO, Cl or F, and 75% on pure metals. A full layer can jam, since a step's products need their whole size in it, which can give a false lack of growth. Growth can be very sensitive to those sizes: making one residue 7% smaller cut one cycle's a hundredfold, and giving fragments that differ only in H their own sizes, in place of one, moved some onsets by over 200 K, in several functionals alike. The model also assumes that H crowds only H, that bare metal atoms crowd only each other, that a co-reactant's own O, N, halogen, Si, B, Al or Zn species crowd only each other (but for O beside a halide or oxide precursor), and that all the rest crowd each other. In DFT's layers those groups do crowd each other. The assumption stands in for a real layer's defects and for reactions on top of it, so the groups' amounts can add up to more than a real face holds. One further run has a single group."}, "checks_against_measurements": ["This model missed our pass mark against published processes (70% of each outcome right, and temperatures within 50 K, better than guessing their median and 75% in order). So did an earlier version, whose cases guided its changes. It ran at its own doses, on flat faces, and is fitted to no case, but wasn't built blind to any. Growth counted, self-limited or not, at any temperature that the paper tried, unless one foreign solid stayed favoured. The figures are rev-vdW-DF2's. Its new cases are too few for a pass. Of 6 processes that grew the metal, it grew it in 3, but all of those are just old cases with one more dose. In 6 that grew an oxide or a nitride, it grew no metal, but nothing else either. For 7 precursors, its temperatures of decomposition were a mean 219 K from the published ones (42% of the absolute temperature; +162 K with its sign), or 120 K (23%; +40 K) if their carbon can become graphite, against 85 K for guessing their median. Many of the published ones are only upper bounds, and one is disputed. On the old cases, which are no test of the changes, it grew the metal in 19 of the 24 that did (RPBE in 4, and rev-vdW-DF2 in 2 if every adsorbate crowds every other), and wrongly in 3 of the 11 that didn't. It was off by 78 K (16%; +58 K) in 18 lowest reported temperatures of growth, against 47 K for guessing, and by 267 K (50%; +255 K) in 8 of decomposition, or 126 K (24%; +37 K) with graphite, against 86 K. Temperatures outside 50 to 650 °C count as those ends, and without graphite 9 of the 15 precursors didn't decompose below 650 °C. Most of the processes that grew the metal burn the ligands of Ru, Rh or Ir, and none confirms the model's growth from a chloride, or of a silicide or an aluminide.", "The model also missed our pass mark on published processes for Co, Cu, Ni, Pt, W and four nitrides, with no silicide or aluminide among them. They were listed beforehand, but the model was then changed after runs on closely related cycles, and a few weren't calculated. In rev-vdW-DF2 it grew the metal in 13 of 15 that did (7 if every adsorbate crowds every other, and 4 in RPBE), though two of those were only a Cu precursor's own decomposition. The count stayed at 13 until more of nitrogen's steps were added, which made it 14, but that came after these results had been seen, so the gain is no test. It grew the metal in just 2 of 12 more that had been set aside as poorer tests. It grew a conducting nitride in 2 of 10 that did, and only from 450 °C. Of 28 that gave an oxide, another nitride or nothing, it wrongly grew the conductor in 11 (4 with that crowding), and nothing in 14. With O₂ or O₃ as the only co-reactant, all 12 processes of Co, Cu, Ni and W really gave oxides, but it gave the metal in 7. It was off by a mean 122 K (23% of the absolute temperature; +89 K with its sign) in 11 lowest reported temperatures of growth, most of all on the nitrides, against 79 K for guessing their median. In 11 temperatures of decomposition, many only bounds and none on Cu or Ni, it was off by 264 K (51%; +264 K), or 135 K (26%; +84 K) with graphite, against 66 K. Those figures count as 650 °C the 2 that didn't grow below that, and the 7 that didn't decompose (1 with graphite).", "Against the tabulated enthalpies of 26 whole reactions of 12 precursors (halides, carbonyls and RuO₄), for each molecule of precursor, the mean absolute error was 1.57 eV (47% of the mean size) in rev-vdW-DF2, 1.59 (47%) in r²SCAN+rVV10, 1.94 (57%) in optB88-vdW and 1.76 (52%) in RPBE. Every one was too far uphill in every method, so the methods' spread doesn't show this error. VASP repeated three of them in all but RPBE, and was a further 0.05 to 0.36 eV uphill (2% to 13% of the error). In rev-vdW-DF2, 93 differences between them of over 0.3 eV (5.1 on average) were 15% off, and 95% had the right sign. So rev-vdW-DF2 missed our pass mark (0.5 eV and 15%). For 3 that burn two precursors' ligands, the mean absolute error was 5.53 eV (8.9% of the mean size) in rev-vdW-DF2, 4.46 (7.1%) in r²SCAN+rVV10, 5.67 (9.1%) in optB88-vdW and 4.88 (7.8%) in RPBE. So rev-vdW-DF2 missed our pass mark (the same).", "Against 15 barriers of small molecules on Ru, Rh, Ir and NiAl, derived from measurements (three are those of functionals that match molecular beams, one of them RPBE), the mean absolute error was 0.41 eV (46% of the mean size) in rev-vdW-DF2, 0.50 (55%) in r²SCAN+rVV10, 0.35 (39%) in optB88-vdW and 0.16 (18%) in RPBE. On average rev-vdW-DF2 put the 7 from the gas 0.56 eV (77%) too low, the 5 splittings on the surface 0.29 eV (31%) too low and the 3 recombinations 0.28 eV (22%) too high. In rev-vdW-DF2, 29 differences between them of over 0.2 eV (0.87 on average) were 58% off, and 86% had the right sign. So rev-vdW-DF2 missed our pass mark (0.2 eV and 25%, with differences under 50% off and 85% right in sign). RPBE met it. Trends between faces are barely tested. No measured case had a halogen, a precursor or a large ligand, or was on Mo or a silicide.", "Against 9 binding energies of H, O and small molecules on Ru, Rh and Ir, derived from measurements, the mean absolute error was 0.33 eV (29% of the mean size) in rev-vdW-DF2, 0.49 (43%) in r²SCAN+rVV10, 0.33 (29%) in optB88-vdW and 0.29 (25%) in RPBE. In rev-vdW-DF2, all of them were too strong. RPBE's error is mostly that of NH₃ and two alkanes, which it binds too weakly or not at all. In rev-vdW-DF2, 7 differences between them of over 0.2 eV (0.61 on average) were 25% off, and 100% had the right sign. So rev-vdW-DF2 missed our pass mark (0.2 eV and 25%, with differences under 50% off and 85% right in sign). Trends between faces are barely tested. No measured case had a halogen, a precursor or a large ligand, or was on Mo or a compound."], "this_network": {"fragments": 27, "steps": {"with a saddle": 33, "with no saddle on their lowest proposed path": 2, "with an estimated top": 1, "dropped, since a fragment of theirs falls apart by itself": 1}, "layers": 7}, "how_steps_are_given": "Each functional's list is the reaction energy and the barrier (electronic, in eV), and log10 of the rate constant per second at 200, 300 and 400 °C. All are for the bare face, and count from reactants that lie apart, so crowding changes them. A rate is the constant times each reactant's coverage, and a landing's is for one site at its dose's pressure. The bonds and the prefactor are rev-vdW-DF2's, and the prefactor goes with the electronic barrier at 300 °C. The lists of fastest steps rank only scissions, chosen transfers and desorption, and not additions or most other reverse steps, which may be faster.", "cycle": {"simulation": "rev-vdW-DF2's at 400 °C", "outcome": "etching; a dose converts or removes nearly all of the main solid within reach, so the amounts may depend on that assumed depth", "route": "A closed route for one unit of film, which doesn't run at any useful rate. It's pieced together from the commonest steps in any of that simulation's cycles, with a preference for taking up a co-reactant and for ordinary by-products.", "net": {"reaction": "TiCl4(g) + 1/2 Si2Cl6(g) + 7/2 H2(g) → TiSi(s) + 7 HCl(g)", "electronic energy, and free energy at 200, 300 and 400 °C with each gas at 1 bar, in eV": {"rev-vdW-DF2": [5.42, 4.02, 3.73, 3.44], "r²SCAN+rVV10": [5.67, 4.28, 3.99, 3.7], "optB88-vdW": [5.93, 4.54, 4.25, 3.96], "RPBE": [5.18, 3.79, 3.5, 3.21]}, "agreement": "The functionals agree on the sign at 300 °C, where they differ by up to 0.75 eV, or 19% of its mean size.", "by_other_methods": {"about": "Enthalpy at 298 K, partly from measurement. The gases and the solid's free atoms are in each method, in Gaussians, with rev-vdW-DF2's vibrations. The atoms condense by their elements' measured enthalpies of sublimation (CRC Handbook, 2000), and a compound forms from its elements in rev-vdW-DF2. It has no spin–orbit coupling, whose lowering of a heavy atom would put deposition further downhill. No rate or simulation uses it. Against the tabulated enthalpies of 12 reductions of gaseous halides and oxides by H₂, the mean absolute error was 0.46 eV (20% of the mean size) in ωB97M-V, 0.55 (23%) in ωB97M(2) and 0.35 (15%) in CCSD(T). So ωB97M-V missed our pass mark (0.5 eV and 15%). On the 26 reactions by which the slabs' methods were checked, the mean absolute error was 0.72 eV (21% of the mean size) in ωB97M-V, 0.85 (25%) in ωB97M(2) and 0.32 (9.4%) in CCSD(T). On the 3 that burn ligands, the mean absolute error was 1.68 eV (2.7% of the mean size) in ωB97M-V, 1.68 (2.7%) in ωB97M(2) and 0.32 (2.1%) in CCSD(T) (on the 1 that gave a value). No scored case had Rh or Ir.", "enthalpy_at_25_°C_eV": {"CCSD(T)": 4.67, "ωB97M-V": 4.28, "ωB97M(2)": 4.64}}}, "doses": [{"dose": "TiCl4", "sum": "TiCl4(g) + Si* → TiSi(s) + 4 Cl*", "steps": [{"step": "TiCl4(g) → TiCl4*", "rev-vdW-DF2": [-2.41, 0.0, 3.8, 3.7, 3.7], "r²SCAN+rVV10": [-2.46, 0.0, 3.8, 3.7, 3.7], "optB88-vdW": [-2.43, 0.0, 3.8, 3.7, 3.7], "RPBE": [-0.79, 0.0, 3.8, 3.7, 3.7]}, {"step": "TiCl4* → TiCl3* + Cl*", "rev-vdW-DF2": [-0.14, 0.29, 9.7, 10.2, 10.6], "r²SCAN+rVV10": [-0.16, 0.28, 9.7, 10.2, 10.6], "optB88-vdW": [-0.16, 0.26, 9.9, 10.4, 10.8], "RPBE": [-0.27, 0.31, 9.4, 10.0, 10.4], "bonds_at_the_saddle": "Ti–Cl 2.88 Å", "log10_prefactor": 12.7}, {"step": "TiCl3* → TiCl2* + Cl*", "rev-vdW-DF2": [0.43, 0.63, 6.1, 7.2, 8.0], "r²SCAN+rVV10": [0.5, 0.67, 5.7, 6.9, 7.8], "optB88-vdW": [0.41, 0.64, 6.0, 7.1, 8.0], "RPBE": [0.28, 0.68, 5.5, 6.8, 7.7], "bonds_at_the_saddle": "Ti–Cl 3.09 Å", "log10_prefactor": 12.8}, {"step": "TiCl2* → TiCl* + Cl*", "rev-vdW-DF2": [1.13, 1.14, 1.1, 3.2, 4.7], "r²SCAN+rVV10": [1.03, 1.03, 2.6, 4.4, 5.7], "optB88-vdW": [1.09, 1.09, 1.9, 3.9, 5.3], "RPBE": [1.02, 1.04, 2.2, 4.1, 5.5], "bonds_at_the_saddle": "Ti–Cl 3.78 Å", "log10_prefactor": 13.2}, {"step": "TiCl* → Ti* + Cl*", "rev-vdW-DF2": [1.06, 1.06, 2.1, 4.2, 5.6], "r²SCAN+rVV10": [1.16, 1.16, 1.0, 3.2, 4.8], "optB88-vdW": [1.04, 1.04, 2.3, 4.3, 5.7], "RPBE": [1.05, 1.05, 2.1, 4.2, 5.6], "bonds_at_the_saddle": "Ti–Cl 3.73 Å", "log10_prefactor": 13.4}, {"step": "Ti* → Ti(s)", "reaction_energy_eV": {"rev-vdW-DF2": -1.12, "r²SCAN+rVV10": -0.99, "optB88-vdW": -1.12, "RPBE": -1.08}}, {"step": "Ti(s) + Si* → TiSi(s)", "reaction_energy_eV": {"rev-vdW-DF2": -1.76, "r²SCAN+rVV10": -1.96, "optB88-vdW": -1.72, "RPBE": -1.75}}]}, {"dose": "Si2Cl6", "sum": "1/2 Si2Cl6(g) → SiCl3*", "steps": [{"step": "Si2Cl6(g) → Si2Cl6*", "times": "1/2", "rev-vdW-DF2": [-0.99, 0.0, 4.7, 4.7, 4.6], "r²SCAN+rVV10": [-0.99, 0.0, 4.7, 4.7, 4.6], "optB88-vdW": [-1.11, 0.0, 4.7, 4.7, 4.6], "RPBE": [0.55, 0.55, -6.2, -4.9, -4.0]}, {"step": "Si2Cl6* → 2 SiCl3*", "times": "1/2", "note": "Its top is the highest of several saddles.", "rev-vdW-DF2": [-2.28, 0.38, 8.9, 9.6, 10.1], "r²SCAN+rVV10": [-2.06, 0.68, 5.7, 7.0, 7.8], "optB88-vdW": [-2.16, 0.39, 8.8, 9.5, 10.0], "RPBE": [-1.8, 0.71, 5.4, 6.7, 7.6], "bonds_at_the_saddle": "Si–Si 2.74 Å", "log10_prefactor": 13.0}]}, {"dose": "H2", "sum": "SiCl3* + 7/2 H2(g) + 4 Cl* → 7 HCl(g) + Si*", "steps": [{"step": "SiCl3* → SiCl2* + Cl*", "rev-vdW-DF2": [-0.13, 0.12, 11.6, 11.8, 12.0], "r²SCAN+rVV10": [-0.04, 0.17, 11.1, 11.4, 11.6], "optB88-vdW": [-0.14, 0.1, 11.8, 12.0, 12.1], "RPBE": [-0.04, 0.12, 11.6, 11.8, 12.0], "bonds_at_the_saddle": "Si–Cl 2.85 Å", "log10_prefactor": 12.9}, {"step": "SiCl2* → SiCl* + Cl*", "rev-vdW-DF2": [0.0, 0.14, 11.4, 11.7, 11.8], "r²SCAN+rVV10": [0.02, 0.24, 10.4, 10.8, 11.1], "optB88-vdW": [-0.06, 0.11, 11.8, 12.0, 12.1], "RPBE": [-0.08, 0.17, 11.1, 11.4, 11.6], "bonds_at_the_saddle": "Cl–Si 2.88 Å", "log10_prefactor": 12.9}, {"step": "H2(g) → H2*", "times": "7/2", "rev-vdW-DF2": [-0.38, 0.0, 5.8, 5.7, 5.7], "r²SCAN+rVV10": [-0.42, 0.0, 5.8, 5.7, 5.7], "optB88-vdW": [-0.36, 0.0, 5.8, 5.7, 5.7], "RPBE": [-0.17, 0.0, 5.1, 5.0, 5.0]}, {"step": "SiCl* → Cl* + Si*", "rev-vdW-DF2": [-0.25, 0.12, 11.6, 11.8, 12.0], "r²SCAN+rVV10": [-0.33, 0.16, 11.2, 11.5, 11.7], "optB88-vdW": [-0.25, 0.14, 11.4, 11.7, 11.8], "RPBE": [-0.32, 0.16, 11.2, 11.5, 11.7], "bonds_at_the_saddle": "Si–Cl 2.63 Å", "log10_prefactor": 12.9}, {"step": "H2* → 2 H*", "times": "7/2", "rev-vdW-DF2": [-0.11, 0.64, 7.4, 8.4, 9.1], "r²SCAN+rVV10": [-0.14, 0.65, 7.3, 8.3, 9.0], "optB88-vdW": [-0.07, 0.67, 7.1, 8.1, 8.8], "RPBE": [0.01, 0.71, 6.7, 7.8, 8.6], "bonds_at_the_saddle": "H–H 1.36 Å", "log10_prefactor": 14.0}, {"step": "Cl* + H* → HCl*", "times": "7", "rev-vdW-DF2": [1.24, 1.25, 0.2, 2.6, 4.3], "r²SCAN+rVV10": [1.26, 1.26, 0.0, 2.5, 4.2], "optB88-vdW": [1.28, 1.29, -0.3, 2.2, 4.0], "RPBE": [1.12, 1.13, 1.5, 3.7, 5.2], "bonds_at_the_saddle": "Cl–H 1.31 Å", "log10_prefactor": 13.6}, {"step": "HCl* → HCl(g)", "times": "7", "rev-vdW-DF2": [0.47, 0.47, 9.9, 10.6, 11.1], "r²SCAN+rVV10": [0.51, 0.51, 9.5, 10.3, 10.8], "optB88-vdW": [0.49, 0.49, 9.7, 10.5, 11.0], "RPBE": [0.07, 0.07, 13.0, 13.1, 13.1], "log10_prefactor": 14.8}]}]}, "competing_reactions": {"fastest_steps_of_each_reactant_and_ligand": {"TiCl4*": [{"step": "TiCl4* → TiCl3* + Cl*", "values": "as above"}, {"step": "TiCl4* + Si* → TiCl3* + SiCl*", "rev-vdW-DF2": [0.11, 0.86, 3.3, 4.9, 6.0], "r²SCAN+rVV10": [0.18, 0.91, 2.7, 4.4, 5.6], "optB88-vdW": [0.09, 0.88, 3.1, 4.7, 5.8], "RPBE": [0.05, 0.91, 2.7, 4.4, 5.6], "bonds_at_the_saddle": "Ti–Cl 3.02 Å, Cl–Si 2.20 Å", "log10_prefactor": 12.4}, {"step": "TiCl4* + H* → TiCl3* + HCl*", "rev-vdW-DF2": [1.1, 1.43, -1.6, 1.1, 2.9], "r²SCAN+rVV10": [1.1, 1.46, -1.9, 0.8, 2.7], "optB88-vdW": [1.12, 1.47, -2.0, 0.7, 2.6], "RPBE": [0.85, 1.35, -0.7, 1.8, 3.5], "bonds_at_the_saddle": "Ti–Cl 3.39 Å, Cl–H 1.42 Å", "log10_prefactor": 13.7}, {"step": "TiCl4* → TiCl4(g)", "rev-vdW-DF2": [2.41, 2.41, -7.5, -3.2, -0.2], "r²SCAN+rVV10": [2.46, 2.46, -8.0, -3.6, -0.6], "optB88-vdW": [2.43, 2.43, -7.7, -3.4, -0.4], "RPBE": [0.79, 0.79, 9.8, 11.0, 11.9], "log10_prefactor": 18.0}], "Si2Cl6*": [{"step": "Si2Cl6* → SiCl2SiCl3* + Cl*", "note": "Its top is the highest of several saddles.", "rev-vdW-DF2": [-1.82, 0.07, 11.7, 11.8, 11.9], "r²SCAN+rVV10": [-1.7, 0.18, 10.5, 10.8, 11.0], "optB88-vdW": [-1.79, 0.1, 11.4, 11.5, 11.6], "RPBE": [-1.58, 0.27, 9.5, 10.0, 10.4], "bonds_at_the_saddle": "Si–Cl 2.29 Å", "log10_prefactor": 12.4}, {"step": "Si2Cl6* → 2 SiCl3*", "values": "as above"}, {"step": "Si2Cl6* → Si2Cl6(g)", "rev-vdW-DF2": [0.99, 0.99, 7.4, 9.1, 10.2], "r²SCAN+rVV10": [0.99, 0.99, 7.5, 9.1, 10.2], "optB88-vdW": [1.11, 1.11, 6.2, 8.1, 9.3], "RPBE": [-0.55, 0.0, 13.0, 13.1, 13.1], "log10_prefactor": 17.8}], "H2*": [{"step": "H2* → H2(g)", "rev-vdW-DF2": [0.38, 0.38, 11.3, 11.9, 12.2], "r²SCAN+rVV10": [0.42, 0.42, 10.9, 11.5, 12.0], "optB88-vdW": [0.36, 0.36, 11.6, 12.1, 12.4], "RPBE": [0.17, 0.17, 13.0, 13.1, 13.1], "log10_prefactor": 15.2}, {"step": "H2* → 2 H*", "values": "as above"}, {"step": "H2* + Cl* → HCl* + H*", "rev-vdW-DF2": [1.13, 1.37, -1.1, 1.2, 2.9], "r²SCAN+rVV10": [1.12, 1.4, -1.4, 1.0, 2.7], "optB88-vdW": [1.22, 1.46, -2.0, 0.5, 2.2], "RPBE": [1.14, 1.39, -1.4, 1.0, 2.7], "bonds_at_the_saddle": "H–H 1.10 Å, H–Cl 1.50 Å", "log10_prefactor": 13.3}]}, "the_precursor_alone": {"about": "One dose and purge of the precursor on the clean face at 400 °C, in rev-vdW-DF2's simulation.", "gases_given_off_less_taken_up_per_nm2": {"TiCl4(g)": -1.2, "TiCl3(g)": 0.57, "SiCl2(g)": 0.0055}, "left_on_each_nm2": {"Cl*": 1.1, "TiCl3*": 0.58, "Si*": 0.32}, "one_of_its_routes": "TiCl4(g) → TiCl3(g) + Cl*", "steps": [{"step": "TiCl4(g) → TiCl4*", "values": "as above"}, {"step": "TiCl4* → TiCl3* + Cl*", "values": "as above"}, {"step": "TiCl3* → TiCl3(g)", "rev-vdW-DF2": [3.21, 3.21, -15.2, -9.4, -5.4], "r²SCAN+rVV10": [3.13, 3.13, -14.3, -8.7, -4.8], "optB88-vdW": [3.17, 3.17, -14.8, -9.1, -5.1], "RPBE": [1.78, 1.78, 0.1, 3.2, 5.3], "log10_prefactor": 18.8}]}, "by_thermodynamics": {"about": "Each reactant's most favourable overall reaction by itself or with the film, whatever its rate, among the calculated solids and this network's gases, by rev-vdW-DF2's free energy at 300 °C.", "TiCl4": "none", "Si2Cl6": {"reaction": "5 TiSi(s) + Si2Cl6(g) → 7/2 TiSi2(s) + 3/2 TiCl4(g)", "electronic energy, and free energy at 200, 300 and 400 °C with each gas at 1 bar, in eV": {"rev-vdW-DF2": [-0.95, -1.47, -1.56, -1.65], "r²SCAN+rVV10": [-0.62, -1.13, -1.23, -1.32], "optB88-vdW": [-0.66, -1.17, -1.27, -1.36], "RPBE": [-1.03, -1.54, -1.64, -1.73]}, "agreement": "The functionals agree on the sign at 300 °C, where they differ by up to 0.41 eV, or 29% of its mean size."}, "H2": "none"}, "decomposition_in_the_gas": {"method": "Single points in Gaussian bases in our DFT code, on PBE0-D3(BJ) structures, for the single steps that a search with the learned potential OrbMol-v2 found likeliest. Saddles have transition-state theory's rates, and bonds that break without one a ceiling, from rejoining at every collision. The rates are for 10 Pa of the vapour in 100 Pa of N2, and are forward ones alone, so less is lost where the products rejoin. Surfaces, chains and routes of several steps aren't counted, and can be far faster. Against 5 measured rates of silanes' and aluminium alkyls' eliminations at high pressure, the rates were off by a mean factor of 18.1 in ωB97M-V, 19.8 in PBE0-D3(BJ) and 86.0 in r²SCAN-D4. As free-energy barriers, in ωB97M-V, 8 differences between them of over 0.2 eV (0.68 on average) were 29% off, and 100% had the right sign. So ωB97M-V missed our pass mark (tenfold, with differences under 50% off and 85% right in sign). No transition metal's rate was checked, nor the slowing at low pressure. These rates aren't in the simulation.", "TiCl4": {"fastest_at_400_°C": "TiCl4 → TiCl3 + Cl", "log10 of a ceiling on the calculated channels' forward rate per second at 200, 300 and 400 °C": {"ωB97M-V": [-22.1, -15.8, -11.4], "PBE0-D3(BJ)": [-23.9, -17.2, -12.6], "r²SCAN-D4": [-27.6, -20.2, -15.1], "ωB97M(2)": [-24.8, -17.9, -13.2], "CCSD(T)": [-24.4, -17.6, -13.0]}}, "Si2Cl6": {"fastest_at_400_°C": "Si2Cl6 → SiCl4 + SiCl2", "log10 of the calculated channels' forward rate per second at 200, 300 and 400 °C": {"ωB97M-V": [-7.2, -3.5, -1.0], "PBE0-D3(BJ)": [-7.7, -3.9, -1.3], "r²SCAN-D4": [-7.7, -4.0, -1.3], "ωB97M(2)": [-8.3, -4.4, -1.7], "CCSD(T)": [-8.8, -4.8, -2.1]}}, "H2": {"fastest_at_400_°C": "H2 → 2 H", "log10 of a ceiling on the calculated channels' forward rate per second at 200, 300 and 400 °C": {"ωB97M-V": [-39.8, -31.6, -25.8], "PBE0-D3(BJ)": [-38.0, -30.1, -24.5], "r²SCAN-D4": [-39.4, -31.3, -25.6], "ωB97M(2)": [-39.8, -31.6, -25.8], "CCSD(T)": [-40.2, -31.9, -26.1]}}}}, "simulated_growth": {"about": "Simulated every 25 °C. Growth is the metal's atoms a nm² in the last cycle, and counts from 0.15. It's unlimited, as in chemical vapour deposition, if it's over 30 or if a dose of the precursor by itself still deposits over a quarter as much after 200 to 1,900 s of it, on the shared steps, which lack any traps or routes that this cycle's add. That deposit may then still be changing, by tenfold or more. What one reactant deposits otherwise is named at about that share, and etching is a net loss of the metal. Such rates assume an endless supply of gas. Self-limited growth needn't be saturated, since the cycle may clear the residues that stop a reactant by itself. A window is where growth is self-limited, the metal's share of the deposit is within 9 at.% of the film's, the precursor doesn't go on depositing with its residues, and no foreign solid is named. One is named only if it's favoured at the end of every dose (in unlimited growth, of the precursor's), among the elements and the incomplete set of compounds, nearly all binary, that were calculated. The face also has to hold over one atom a nm² of each of its foreign elements, even if only in whole ligands, so a solid may be favoured within a window too. Of several, the one that gains most for each of its atoms is named, though another may be more stable. All four functionals put every checked deposition from a halide, a carbonyl or RuO4 too far uphill, by about half of its enthalpy's mean size, so a lack of growth, or etching, may be false even where they agree.", "doubt": "In rev-vdW-DF2 at 375 to 400 °C a dose converts or removes nearly all of the main solid in the one layer within reach, so with a deeper reach it might go on.", "rev-vdW-DF2": {"outcomes": {"50 °C": "no growth of TiSi, with solid TiCl3 favoured", "75 to 350 °C": "no growth of TiSi", "375 to 650 °C": "etching; a dose converts or removes nearly all of the main solid within reach, so the amounts may depend on that assumed depth"}, "°C": [100, 150, 200, 250, 300, 350, 400], "Ti in a cycle": [0, 0, 0, 0, 0, 0, -1.4], "Si in a cycle": [0, 0, 0, 0, 0, 0, -1.4], "Ti from the precursor alone": [0, 0, 0, 0, 0, 0, -0.051], "still_changing_in_the_last_cycle": "150 °C", "at_350_°C_where_the_cycles_give_no_growth": {"left_on_each_nm2": {"Si*": 1.7, "Cl*": 1.1}}}, "r²SCAN+rVV10": {"outcomes": {"50 to 100 °C": "no growth of TiSi, with solid TiCl3 favoured", "125 to 150 °C": "no growth of TiSi", "175 °C": "no growth of TiSi; a dose converts or removes nearly all of the main solid within reach, so the amounts may depend on that assumed depth", "200 to 425 °C": "no growth of TiSi", "450 to 500 °C": "etching", "525 to 650 °C": "etching; a dose converts or removes nearly all of the main solid within reach, so the amounts may depend on that assumed depth"}, "°C": [100, 150, 200, 250, 300, 350, 400], "Ti in a cycle": [0, 0, 0, 0, 0, 0, 0], "Si in a cycle": [0, 0, 0, 0, 0, 0, 0], "Ti from the precursor alone": [0, 0, 0, 0, 0, -0.025, "etches all within reach"], "still_changing_in_the_last_cycle": "175 to 200 °C", "at_400_°C_where_the_cycles_give_no_growth": {"left_on_each_nm2": {"Si*": 4.1, "Cl*": 0.14}}}, "optB88-vdW": {"outcomes": {"50 to 150 °C": "no growth of TiSi, with solid TiCl3 favoured", "175 to 200 °C": "no growth of TiSi", "225 to 250 °C": "no growth of TiSi; a dose converts or removes nearly all of the main solid within reach, so the amounts may depend on that assumed depth", "275 to 325 °C": "no growth of TiSi", "350 to 650 °C": "etching; a dose converts or removes nearly all of the main solid within reach, so the amounts may depend on that assumed depth"}, "°C": [100, 150, 200, 250, 300, 350, 400], "Ti in a cycle": [0, 0, 0, 0, 0, -0.34, -4.2], "Si in a cycle": [0, 0, 0, 0, 0, -0.34, -4.2], "Ti from the precursor alone": [0, 0, 0, 0, 0, -0.0076, -0.082], "still_changing_in_the_last_cycle": "225 °C", "at_325_°C_where_the_cycles_give_no_growth": {"left_on_each_nm2": {"Cl*": 3.1, "Si*": 1.3}}}, "RPBE": {"outcomes": {"50 to 325 °C": "no growth of TiSi", "350 to 425 °C": "etching", "450 to 650 °C": "etching; a dose converts or removes nearly all of the main solid within reach, so the amounts may depend on that assumed depth"}, "°C": [100, 150, 200, 250, 300, 350, 400], "Ti in a cycle": [0, 0, 0, 0, 0, -0.21, -1.0], "Si in a cycle": [0, 0, 0, 0, 0, -0.21, -1.0], "Ti from the precursor alone": [0, 0, 0, 0, -0.013, "etches all within reach", "etches all within reach"], "at_325_°C_where_the_cycles_give_no_growth": {"left_on_each_nm2": {}}}, "rev-vdW-DF2, if every adsorbate crowds every other": {"50 °C": "no growth of TiSi, with solid TiCl3 favoured", "75 to 300 °C": "no growth of TiSi", "325 °C": "no growth of TiSi; a dose converts or removes nearly all of the main solid within reach, so the amounts may depend on that assumed depth", "350 to 400 °C": "no growth of TiSi", "425 to 475 °C": "etching", "500 to 650 °C": "etching; a dose converts or removes nearly all of the main solid within reach, so the amounts may depend on that assumed depth"}, "rev-vdW-DF2, if a metal atom can join or leave the film with one halogen, as at a kink": {"50 °C": "no growth of TiSi, with solid TiCl3 favoured", "75 to 300 °C": "no growth of TiSi", "325 to 400 °C": "self-limited growth, off the film's composition", "425 °C": "no growth of TiSi", "450 °C": "etching", "475 to 650 °C": "etching; a dose converts or removes nearly all of the main solid within reach, so the amounts may depend on that assumed depth"}}, "one_simulated_cycle": {"about": "Cycle 4 of rev-vdW-DF2's simulation at 400 °C, on each nm². Only the largest amounts are given.", "doses": [{"dose": "TiCl4", "gases_given_off_less_taken_up": {"TiCl4(g)": -1.2, "TiCl3(g)": 0.62, "SiCl2(g)": 0.019}, "left_after_its_purge": {"Si*": 1.2, "Cl*": 1.2, "TiCl3*": 0.55}, "change_in_solids": {}}, {"dose": "Si2Cl6", "gases_given_off_less_taken_up": {"SiCl2(g)": 24, "Si2Cl6(g)": -13, "SiCl4(g)": 2.6, "TiCl4(g)": 2.0}, "left_after_its_purge": {"Cl*": 5.7, "SiCl3*": 2.5, "SiCl2*": 0.05}, "change_in_solids": {"TiSi(s)": -6.5, "Ti5Si4(s)": 1.0, "TiSi2(s)": -0.043}}, {"dose": "H2", "gases_given_off_less_taken_up": {"HCl(g)": 12, "H2(g)": -6.4, "SiHCl3(g)": 0.23}, "left_after_its_purge": {"Si*": 1.2}, "change_in_solids": {"TiSi(s)": 5.1, "Ti5Si4(s)": -1.0, "TiSi2(s)": 0.044}}]}, "simulated_window_up_to_400_°C": {"rev-vdW-DF2": "none", "r²SCAN+rVV10": "none", "optB88-vdW": "none", "RPBE": "none", "agreement": "No functional has one.", "rev-vdW-DF2, if every adsorbate crowds every other": "none", "rev-vdW-DF2, if a metal atom can join or leave the film with one halogen, as at a kink": "none"}}